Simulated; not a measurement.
{"material": "amorphous Be₀.₆Hf₀.₄O₁.₄ on Ge", "family": "amorphous insulators on silicon, germanium and other cubic channels", "design": {"channel": "Ge", "host": "Be", "guest": "Hf", "share": 0.4, "nitrogen": 0}, "what": "one periodic stack of amorphous Be₀.₆Hf₀.₄O₁.₄ and Ge(001), with two interfaces", "formula": "Be36Hf24Ge88O100", "method": "A stack is periodic, with two abrupt interfaces on Ge(001), and has no native oxide, interlayer, hydrogen or fixed charge. The insulator has just enough extra anions to take the electrons of the faces' cut bonds. The insulator was melted and quenched between the faces by the learned potential PET-MAD, with every mass set to 25 u, under restraints that keep the channel whole, its back bonds free of anions, the anions apart and the film unpolarised. Then r²SCAN relaxed it for up to about eight steps at one k-point, with the channel's inner planes held, and lined up the two sides by the potentials at their atoms. The insulator's edges are medians over 6 cells of the glass alone, which PET-MAD quenched and r²SCAN relaxed. They are from PBE0 with 1/ε∞ of exact exchange, in one snapshot of PET-MAD's zero-point and 300 K vibrations. The channel's edges are HSE06's at r²SCAN's lattice, with the valence edge raised as spin–orbit coupling raises r²SCAN's. The code is our DFT code, but for the channel's lattice and spin–orbit shift and the glass's ε∞, which are VASP's.", "check_against_measurements": {"summary": "This method failed its check, against internal photoemission from one group on 12 channels and photoemission from seven groups on silicon. Between channels, a change in the insulator's conduction edge over the channel's valence edge was 0.68 eV off (root mean square), where 0.5 was allowed and predicting no change gives 0.70. A change of insulator was 0.69 eV off for electrons, against 0.64, and 0.87 for holes, against 0.92. Without silica, both were about twice as far off as predicting no change. Against internal photoemission, the conduction edges of insulators other than silica lay 0.5 eV too low on silicon, on average, and 0.5 eV too high on germanium. Barriers for holes were 0.7 eV too high on average, and Al₂O₃'s and HfO₂'s on silicon 0.9 to 2.3 eV too high. Nine of the alloy channels weren't compared, SiGe among them. The channel's gap, which the barrier for electrons subtracts, is unchecked, as are the density, the permittivity and the bonds.", "properties": {}}, "caveats": ["The potential feels no long-range field, and it sets where the ions near the interface end up, and so the interface's dipole. Melting eight pairs again in r²SCAN moved their mean barriers by up to 0.7 eV, and the standard errors leave that out.", "A stack has a gap if r²SCAN gives it over 0.3 eV at its one k-point. The others are averaged in, and the mean is unsound if they are the majority.", "By our own rule, a cell is partly crystallised if its cations' strongest Bragg peak is over half a perfect crystal's. Glassy ones have 0.15 to 0.4 of it, and some lie between.", "The hybrid's gaps of these glasses can miss those of real films by about 2 eV either way. Silica's is 9.9 eV against a measured 8.9 (Afanas'ev and Stesmans, 2000)."], "this_stack": {"electron_barrier_ev": 3.318, "hole_barrier_ev": 3.018, "r2scan_gap_at_one_k_point_ev": 0.838}, "mean_of_all_stacks": {"electron_barrier_ev": 3.262, "hole_barrier_ev": 3.072, "percent_with_a_gap": 90.0}, "partly_crystallised": false, "strongest_bragg_peak_of_the_cations": 0.13, "mean_atom_of_the_channel_faces": {"bonds_to_insulator_anions": 2.0, "bonds_to_insulator_cations": 0.0, "bonds_along_the_face": 0.0, "share_with_under_four_bonds": 0.0}, "largest_force_left_ev_angstrom": 0.098, "quench_ps": 14.4, "structure_from_learned_potential": {"lattice_angstrom": [[11.361, 0.0, 0.0], [0.0, 11.361, 0.0], [0.0, 0.0, 30.1]], "sites_fractional": [["Ge", 0.0003, 0.0088, 0.4732], ["Ge", 0.2237, 0.2225, 0.4856], ["Ge", 0.0365, 0.5298, 0.4689], ["Ge", 0.2449, 0.7283, 0.4669], ["Ge", 0.5412, 0.0318, 0.4675], ["Ge", 0.7601, 0.2452, 0.4818], ["Ge", 0.5185, 0.522, 0.4674], ["Ge", 0.7424, 0.7305, 0.4733], ["Ge", 0.1367, 0.3712, 0.4292], ["Ge", 0.3741, 0.132, 0.4305], ["Ge", 0.1296, 0.8801, 0.4274], ["Ge", 0.3802, 0.6229, 0.4193], ["Ge", 0.6362, 0.3738, 0.4294], ["Ge", 0.8797, 0.134, 0.426], ["Ge", 0.6386, 0.8754, 0.4248], ["Ge", 0.8854, 0.6292, 0.4246], ["Ge", 0.0054, 0.2557, 0.3794], ["Ge", 0.2546, 0.0036, 0.38], ["Ge", 0.0044, 0.7581, 0.3783], ["Ge", 0.2521, 0.4957, 0.3773], ["Ge", 0.5027, 0.2542, 0.3809], ["Ge", 0.7567, 0.0056, 0.3781], ["Ge", 0.5042, 0.7563, 0.3773], ["Ge", 0.7548, 0.5002, 0.3796], ["Ge", 0.125, 0.125, 0.3303], ["Ge", 0.375, 0.375, 0.3303], ["Ge", 0.125, 0.625, 0.3303], ["Ge", 0.375, 0.875, 0.3303], ["Ge", 0.625, 0.125, 0.3303], ["Ge", 0.875, 0.375, 0.3303], ["Ge", 0.625, 0.625, 0.3303], ["Ge", 0.875, 0.875, 0.3303], ["Ge", 0.0, 0.0, 0.2831], ["Ge", 0.25, 0.25, 0.2831], ["Ge", 0.0, 0.5, 0.2831], ["Ge", 0.25, 0.75, 0.2831], ["Ge", 0.5, 0.0, 0.2831], ["Ge", 0.75, 0.25, 0.2831], ["Ge", 0.5, 0.5, 0.2831], ["Ge", 0.75, 0.75, 0.2831], ["Ge", 0.125, 0.375, 0.2359], ["Ge", 0.375, 0.125, 0.2359], ["Ge", 0.125, 0.875, 0.2359], ["Ge", 0.375, 0.625, 0.2359], ["Ge", 0.625, 0.375, 0.2359], ["Ge", 0.875, 0.125, 0.2359], ["Ge", 0.625, 0.875, 0.2359], ["Ge", 0.875, 0.625, 0.2359], ["Ge", 0.0, 0.25, 0.1887], ["Ge", 0.25, 0.0, 0.1887], ["Ge", 0.0, 0.75, 0.1887], ["Ge", 0.25, 0.5, 0.1887], ["Ge", 0.5, 0.25, 0.1887], ["Ge", 0.75, 0.0, 0.1887], ["Ge", 0.5, 0.75, 0.1887], ["Ge", 0.75, 0.5, 0.1887], ["Ge", 0.125, 0.125, 0.1415], ["Ge", 0.375, 0.375, 0.1415], ["Ge", 0.125, 0.625, 0.1415], ["Ge", 0.375, 0.875, 0.1415], ["Ge", 0.625, 0.125, 0.1415], ["Ge", 0.875, 0.375, 0.1415], ["Ge", 0.625, 0.625, 0.1415], ["Ge", 0.875, 0.875, 0.1415], ["Ge", 0.0004, 0.0025, 0.0935], ["Ge", 0.2521, 0.2479, 0.0938], ["Ge", 0.0075, 0.4927, 0.0904], ["Ge", 0.2461, 0.7492, 0.0964], ["Ge", 0.5101, 0.9951, 0.0947], ["Ge", 0.7473, 0.2533, 0.0911], ["Ge", 0.5119, 0.4894, 0.0942], ["Ge", 0.7565, 0.7396, 0.0947], ["Ge", 0.1351, 0.3644, 0.0408], ["Ge", 0.3874, 0.1253, 0.0501], ["Ge", 0.1269, 0.8742, 0.0478], ["Ge", 0.3731, 0.6141, 0.0572], ["Ge", 0.6312, 0.3744, 0.0377], ["Ge", 0.8762, 0.1293, 0.0458], ["Ge", 0.6347, 0.8638, 0.0485], ["Ge", 0.8772, 0.6182, 0.0443], ["Ge", 0.0251, 0.2144, 0.9937], ["Ge", 0.2853, 0.9748, 0.0078], ["Ge", 0.9843, 0.7681, 0.0008], ["Ge", 0.2847, 0.4873, 0.0008], ["Ge", 0.4769, 0.2594, 0.9943], ["Ge", 0.7728, 0.9764, 0.0028], ["Ge", 0.4769, 0.7531, 0.0121], ["Ge", 0.7601, 0.506, 0.9883], ["O", 0.0923, 0.1262, 0.5019], ["O", 0.2599, 0.8547, 0.7421], ["Hf", 0.4231, 0.0175, 0.9059], ["Be", 0.1301, 0.6028, 0.9332], ["O", 0.1618, 0.7855, 0.8177], ["Hf", 0.6593, 0.7676, 0.7671], ["O", 0.2084, 0.6702, 0.6886], ["O", 0.0447, 0.8042, 0.7332], ["Be", 0.5501, 0.7484, 0.6101], ["O", 0.8824, 0.0678, 0.7424], ["Be", 0.9753, 0.1014, 0.7058], ["O", 0.606, 0.9643, 0.6621], ["O", 0.5244, 0.5324, 0.8113], ["O", 0.6377, 0.6083, 0.7366], ["O", 0.9032, 0.0649, 0.66], ["O", 0.9599, 0.6778, 0.6704], ["Be", 0.9046, 0.0505, 0.7941], ["Hf", 0.8995, 0.4251, 0.5715], ["O", 0.6903, 0.6148, 0.9579], ["Be", 0.9583, 0.4122, 0.9223], ["O", 0.482, 0.3183, 0.6616], ["O", 0.6972, 0.0218, 0.9567], ["O", 0.1408, 0.6308, 0.4914], ["Hf", 0.3639, 0.7325, 0.9099], ["Hf", 0.9446, 0.4257, 0.7483], ["O", 0.0629, 0.4895, 0.6994], ["O", 0.8314, 0.4227, 0.9473], ["O", 0.3646, 0.9216, 0.6748], ["Hf", 0.124, 0.1211, 0.5752], ["Hf", 0.2611, 0.0708, 0.6691], ["Hf", 0.9875, 0.7463, 0.7939], ["O", 0.2379, 0.9989, 0.5553], ["Hf", 0.0247, 0.2237, 0.8751], ["O", 0.36, 0.7001, 0.8404], ["O", 0.772, 0.8321, 0.6919], ["Hf", 0.5547, 0.2539, 0.8801], ["Be", 0.5337, 0.483, 0.8664], ["O", 0.0297, 0.6966, 0.9526], ["Be", 0.6953, 0.6745, 0.5709], ["O", 0.7294, 0.19, 0.6649], ["O", 0.6356, 0.4133, 0.8871], ["Be", 0.5808, 0.5092, 0.7638], ["O", 0.58, 0.0618, 0.8715], ["Be", 0.4756, 0.9677, 0.6424], ["O", 0.8081, 0.7633, 0.8044], ["O", 0.6526, 0.1285, 0.4935], ["O", 0.3737, 0.8541, 0.9864], ["O", 0.6304, 0.6251, 0.4801], ["O", 0.1854, 0.7006, 0.896], ["Hf", 0.0914, 0.3389, 0.6542], ["O", 0.4556, 0.4819, 0.5166], ["O", 0.1507, 0.0977, 0.8873], ["Be", 0.6535, 0.2848, 0.7694], ["O", 0.0723, 0.0708, 0.9745], ["O", 0.8176, 0.2734, 0.536], ["O", 0.6443, 0.159, 0.7422], ["O", 0.5824, 0.7662, 0.8287], ["Hf", 0.7368, 0.0326, 0.7027], ["O", 0.4044, 0.0923, 0.628], ["O", 0.0157, 0.2846, 0.9426], ["O", 0.5995, 0.2456, 0.8154], ["O", 0.0081, 0.4771, 0.6203], ["Hf", 0.3774, 0.9051, 0.5507], ["Hf", 0.3822, 0.365, 0.7148], ["O", 0.3073, 0.9041, 0.8754], ["Hf", 0.3719, 0.7577, 0.6996], ["Be", 0.8772, 0.7841, 0.6623], ["Hf", 0.4088, 0.2626, 0.5988], ["O", 0.0653, 0.4969, 0.9122], ["O", 0.7232, 0.2232, 0.9025], ["Be", 0.6128, 0.829, 0.8739], ["Be", 0.7714, 0.3565, 0.8998], ["O", 0.4368, 0.4455, 0.5987], ["O", 0.2538, 0.5863, 0.9578], ["O", 0.6939, 0.7923, 0.6067], ["Be", 0.4819, 0.5323, 0.5628], ["O", 0.1228, 0.0144, 0.6321], ["Be", 0.1961, 0.4511, 0.7935], ["Be", 0.5745, 0.6192, 0.9351], ["O", 0.1765, 0.5391, 0.8322], ["O", 0.6286, 0.4992, 0.6546], ["O", 0.5458, 0.7324, 0.6671], ["Hf", 0.7575, 0.0496, 0.8935], ["Be", 0.7075, 0.4808, 0.6135], ["Be", 0.4869, 0.4618, 0.6464], ["O", 0.9011, 0.8962, 0.977], ["Hf", 0.8216, 0.9019, 0.5672], ["O", 0.5055, 0.8535, 0.9054], ["O", 0.9083, 0.9232, 0.5068], ["O", 0.3242, 0.4493, 0.7725], ["O", 0.493, 0.1847, 0.9431], ["Be", 0.3406, 0.1035, 0.8174], ["O", 0.214, 0.222, 0.6258], ["Be", 0.303, 0.279, 0.8519], ["Hf", 0.15, 0.1852, 0.7662], ["O", 0.4601, 0.8567, 0.6035], ["Be", 0.1617, 0.0389, 0.9333], ["O", 0.5386, 0.2082, 0.566], ["O", 0.4743, 0.6717, 0.9625], ["Be", 0.4962, 0.6579, 0.8367], ["Hf", 0.1083, 0.9522, 0.8505], ["Be", 0.9847, 0.9834, 0.9429], ["Be", 0.6073, 0.103, 0.5473], ["Be", 0.0724, 0.7142, 0.6957], ["Hf", 0.6155, 0.069, 0.7995], ["Be", 0.1338, 0.9073, 0.7367], ["O", 0.766, 0.3546, 0.6151], ["O", 0.9908, 0.2628, 0.6005], ["O", 0.7811, 0.3432, 0.7544], ["O", 0.9189, 0.8608, 0.6204], ["O", 0.9526, 0.049, 0.5786], ["Be", 0.9838, 0.9841, 0.6281], ["Hf", 0.7076, 0.3538, 0.6897], ["Be", 0.2111, 0.6698, 0.844], ["O", 0.0877, 0.9069, 0.92], ["Hf", 0.8251, 0.1737, 0.607], ["O", 0.4426, 0.01, 0.8014], ["Be", 0.6603, 0.8335, 0.6587], ["O", 0.5571, 0.641, 0.5768], ["Hf", 0.3412, 0.8596, 0.8006], ["O", 0.2882, 0.2051, 0.7143], ["O", 0.9667, 0.7696, 0.8658], ["O", 0.7407, 0.8642, 0.8827], ["Be", 0.8345, 0.8006, 0.8555], ["O", 0.3829, 0.3793, 0.9782], ["O", 0.3782, 0.1574, 0.8676], ["O", 0.9296, 0.0646, 0.9041], ["O", 0.8549, 0.4553, 0.6882], ["O", 0.76, 0.7569, 0.5309], ["O", 0.9804, 0.9333, 0.8055], ["O", 0.289, 0.0373, 0.9533], ["O", 0.225, 0.0188, 0.8049], ["O", 0.9024, 0.3532, 0.8757], ["O", 0.4603, 0.7709, 0.7566], ["O", 0.2568, 0.2438, 0.5429], ["O", 0.2492, 0.4202, 0.6741], ["O", 0.3334, 0.7787, 0.5109], ["Be", 0.5716, 0.6029, 0.6879], ["O", 0.7211, 0.0505, 0.5747], ["O", 0.1166, 0.0392, 0.7213], ["O", 0.0165, 0.1509, 0.8125], ["Be", 0.1363, 0.4582, 0.8714], ["O", 0.0276, 0.2424, 0.7053], ["O", 0.5653, 0.3834, 0.742], ["Be", 0.0568, 0.7703, 0.9077], ["O", 0.7761, 0.5553, 0.5802], ["O", 0.7828, 0.0603, 0.8245], ["Be", 0.9567, 0.5418, 0.6656], ["O", 0.6577, 0.9381, 0.7561], ["O", 0.5124, 0.9946, 0.5247], ["O", 0.1017, 0.3624, 0.7752], ["O", 0.2941, 0.2283, 0.8009], ["Be", 0.4113, 0.4491, 0.8115], ["O", 0.9545, 0.5781, 0.7765], ["O", 0.1725, 0.3258, 0.8662], ["O", 0.5075, 0.6093, 0.8892], ["O", 0.4382, 0.5429, 0.6901], ["O", 0.973, 0.4711, 0.5164], ["Be", 0.1894, 0.5368, 0.6887], ["O", 0.4181, 0.3828, 0.8568]]}, "structure_after_r2scan": {"lattice_angstrom": [[11.361, 0.0, 0.0], [0.0, 11.361, 0.0], [0.0, 0.0, 30.1]], "sites_fractional": [["Ge", 0.9939, 0.0091, 0.4713], ["Ge", 0.2154, 0.224, 0.4833], ["Ge", 0.0284, 0.5312, 0.4678], ["Ge", 0.2375, 0.7291, 0.4656], ["Ge", 0.5307, 0.0321, 0.4656], ["Ge", 0.748, 0.2454, 0.4786], ["Ge", 0.5123, 0.523, 0.4659], ["Ge", 0.7329, 0.7318, 0.4711], ["Ge", 0.1297, 0.3733, 0.4288], ["Ge", 0.3665, 0.1316, 0.4291], ["Ge", 0.1249, 0.8809, 0.427], ["Ge", 0.3755, 0.6257, 0.4188], ["Ge", 0.629, 0.3758, 0.4282], ["Ge", 0.8738, 0.1338, 0.4252], ["Ge", 0.6316, 0.8773, 0.4243], ["Ge", 0.8801, 0.6326, 0.4242], ["Ge", 0.0028, 0.254, 0.3784], ["Ge", 0.2512, 0.0012, 0.3786], ["Ge", 0.0026, 0.7569, 0.3773], ["Ge", 0.2501, 0.495, 0.3767], ["Ge", 0.5002, 0.2531, 0.3797], ["Ge", 0.7537, 0.0041, 0.3772], ["Ge", 0.502, 0.7553, 0.3763], ["Ge", 0.7527, 0.5002, 0.3788], ["Ge", 0.125, 0.125, 0.3303], ["Ge", 0.375, 0.375, 0.3303], ["Ge", 0.125, 0.625, 0.3303], ["Ge", 0.375, 0.875, 0.3303], ["Ge", 0.625, 0.125, 0.3303], ["Ge", 0.875, 0.375, 0.3303], ["Ge", 0.625, 0.625, 0.3303], ["Ge", 0.875, 0.875, 0.3303], ["Ge", 0.0, 0.0, 0.2831], ["Ge", 0.25, 0.25, 0.2831], ["Ge", 0.0, 0.5, 0.2831], ["Ge", 0.25, 0.75, 0.2831], ["Ge", 0.5, 0.0, 0.2831], ["Ge", 0.75, 0.25, 0.2831], ["Ge", 0.5, 0.5, 0.2831], ["Ge", 0.75, 0.75, 0.2831], ["Ge", 0.125, 0.375, 0.2359], ["Ge", 0.375, 0.125, 0.2359], ["Ge", 0.125, 0.875, 0.2359], ["Ge", 0.375, 0.625, 0.2359], ["Ge", 0.625, 0.375, 0.2359], ["Ge", 0.875, 0.125, 0.2359], ["Ge", 0.625, 0.875, 0.2359], ["Ge", 0.875, 0.625, 0.2359], ["Ge", 0.0, 0.25, 0.1887], ["Ge", 0.25, 0.0, 0.1887], ["Ge", 0.0, 0.75, 0.1887], ["Ge", 0.25, 0.5, 0.1887], ["Ge", 0.5, 0.25, 0.1887], ["Ge", 0.75, 0.0, 0.1887], ["Ge", 0.5, 0.75, 0.1887], ["Ge", 0.75, 0.5, 0.1887], ["Ge", 0.125, 0.125, 0.1415], ["Ge", 0.375, 0.375, 0.1415], ["Ge", 0.125, 0.625, 0.1415], ["Ge", 0.375, 0.875, 0.1415], ["Ge", 0.625, 0.125, 0.1415], ["Ge", 0.875, 0.375, 0.1415], ["Ge", 0.625, 0.625, 0.1415], ["Ge", 0.875, 0.875, 0.1415], ["Ge", 0.9974, 0.0043, 0.0937], ["Ge", 0.2493, 0.2506, 0.094], ["Ge", 0.003, 0.4953, 0.0904], ["Ge", 0.2426, 0.7519, 0.0962], ["Ge", 0.5069, 0.9976, 0.0942], ["Ge", 0.7447, 0.2547, 0.0916], ["Ge", 0.5074, 0.492, 0.0942], ["Ge", 0.7514, 0.7425, 0.0945], ["Ge", 0.128, 0.3643, 0.0404], ["Ge", 0.3813, 0.127, 0.0494], ["Ge", 0.1187, 0.8753, 0.0466], ["Ge", 0.3658, 0.6135, 0.0566], ["Ge", 0.624, 0.3743, 0.0378], ["Ge", 0.8689, 0.1274, 0.0461], ["Ge", 0.6261, 0.8628, 0.0469], ["Ge", 0.8694, 0.6195, 0.0436], ["Ge", 0.0129, 0.2146, 0.9935], ["Ge", 0.2757, 0.9781, 0.008], ["Ge", 0.9732, 0.7716, 0.0001], ["Ge", 0.2748, 0.4894, 1.0], ["Ge", 0.4672, 0.2625, 0.9935], ["Ge", 0.7626, 0.9787, 0.0027], ["Ge", 0.4652, 0.7529, 0.0111], ["Ge", 0.7468, 0.5078, 0.9884], ["O", 0.0819, 0.132, 0.499], ["O", 0.2392, 0.8583, 0.7409], ["Hf", 0.403, 0.0241, 0.9032], ["Be", 0.1145, 0.6061, 0.9324], ["O", 0.1414, 0.7919, 0.817], ["Hf", 0.6376, 0.7725, 0.7661], ["O", 0.1863, 0.677, 0.6867], ["O", 0.0233, 0.8087, 0.7321], ["Be", 0.5303, 0.7562, 0.6079], ["O", 0.8638, 0.0749, 0.7408], ["Be", 0.9553, 0.108, 0.7037], ["O", 0.5852, 0.9727, 0.6603], ["O", 0.5056, 0.5394, 0.8091], ["O", 0.6177, 0.6147, 0.7342], ["O", 0.8843, 0.0719, 0.6577], ["O", 0.9382, 0.6838, 0.6685], ["Be", 0.8833, 0.0513, 0.7921], ["Hf", 0.88, 0.4328, 0.5692], ["O", 0.6686, 0.6138, 0.9596], ["Be", 0.9421, 0.4153, 0.9218], ["O", 0.4632, 0.3254, 0.6595], ["O", 0.6898, 0.0296, 0.9567], ["O", 0.1337, 0.6315, 0.4898], ["Hf", 0.3466, 0.737, 0.9082], ["Hf", 0.9227, 0.431, 0.7457], ["O", 0.0422, 0.4953, 0.6973], ["O", 0.815, 0.4263, 0.946], ["O", 0.3444, 0.9299, 0.6737], ["Hf", 0.1057, 0.1283, 0.573], ["Hf", 0.2413, 0.0789, 0.6669], ["Hf", 0.9676, 0.7499, 0.7933], ["O", 0.219, 0.0052, 0.5534], ["Hf", 0.0115, 0.2285, 0.8752], ["O", 0.3408, 0.7039, 0.8388], ["O", 0.7536, 0.842, 0.6886], ["Hf", 0.5378, 0.2596, 0.8782], ["Be", 0.5171, 0.4881, 0.8641], ["O", 0.0154, 0.701, 0.9514], ["Be", 0.6771, 0.6833, 0.569], ["O", 0.7113, 0.1972, 0.663], ["O", 0.619, 0.419, 0.8852], ["Be", 0.5615, 0.5156, 0.7616], ["O", 0.5631, 0.0664, 0.8701], ["Be", 0.4547, 0.9749, 0.6408], ["O", 0.7872, 0.766, 0.8031], ["O", 0.6383, 0.132, 0.4909], ["O", 0.3606, 0.8553, 0.9878], ["O", 0.6336, 0.6153, 0.4782], ["O", 0.1684, 0.7034, 0.8949], ["Hf", 0.0709, 0.3461, 0.6519], ["O", 0.4441, 0.4866, 0.5146], ["O", 0.1379, 0.1038, 0.8878], ["Be", 0.6325, 0.29, 0.767], ["O", 0.0572, 0.0716, 0.9732], ["O", 0.8012, 0.2797, 0.5326], ["O", 0.624, 0.1639, 0.7403], ["O", 0.5609, 0.7729, 0.8274], ["Hf", 0.7173, 0.0386, 0.7005], ["O", 0.3843, 0.0992, 0.6254], ["O", 0.0009, 0.2876, 0.9428], ["O", 0.5815, 0.2506, 0.8135], ["O", 0.987, 0.4847, 0.6183], ["Hf", 0.3593, 0.9131, 0.549], ["Hf", 0.3618, 0.3737, 0.7121], ["O", 0.2888, 0.9095, 0.8732], ["Hf", 0.3505, 0.7651, 0.6979], ["Be", 0.8582, 0.792, 0.6598], ["Hf", 0.3908, 0.2689, 0.5955], ["O", 0.0485, 0.5004, 0.9114], ["O", 0.7059, 0.2278, 0.9003], ["Be", 0.5928, 0.8341, 0.8729], ["Be", 0.7552, 0.3603, 0.8985], ["O", 0.4187, 0.4523, 0.5962], ["O", 0.2379, 0.5864, 0.9569], ["O", 0.6751, 0.8015, 0.6043], ["Be", 0.4648, 0.5397, 0.5606], ["O", 0.1032, 0.0228, 0.6299], ["Be", 0.1742, 0.4562, 0.7916], ["Be", 0.5562, 0.6193, 0.934], ["O", 0.1544, 0.5453, 0.8301], ["O", 0.609, 0.5064, 0.6522], ["O", 0.5266, 0.7403, 0.6649], ["Hf", 0.7407, 0.0538, 0.8923], ["Be", 0.6886, 0.4878, 0.6112], ["Be", 0.4682, 0.468, 0.644], ["O", 0.8887, 0.8981, 0.9763], ["Hf", 0.8065, 0.9084, 0.5649], ["O", 0.486, 0.8599, 0.9043], ["O", 0.9007, 0.9257, 0.5053], ["O", 0.3031, 0.4553, 0.7709], ["O", 0.4768, 0.1893, 0.9415], ["Be", 0.3229, 0.1091, 0.8148], ["O", 0.1946, 0.2298, 0.6231], ["Be", 0.2864, 0.2856, 0.8495], ["Hf", 0.1311, 0.1906, 0.7643], ["O", 0.4401, 0.8649, 0.6021], ["Be", 0.1469, 0.0376, 0.9326], ["O", 0.5214, 0.2141, 0.5633], ["O", 0.4567, 0.676, 0.9604], ["Be", 0.4769, 0.6632, 0.8351], ["Hf", 0.088, 0.9647, 0.8483], ["Be", 0.9689, 0.9859, 0.9415], ["Be", 0.5906, 0.1084, 0.5451], ["Be", 0.0502, 0.7194, 0.6944], ["Hf", 0.5975, 0.0739, 0.7978], ["Be", 0.1129, 0.9115, 0.7354], ["O", 0.7453, 0.3608, 0.6118], ["O", 0.9712, 0.2704, 0.5982], ["O", 0.7586, 0.3502, 0.752], ["O", 0.9024, 0.8678, 0.6183], ["O", 0.9342, 0.0566, 0.5763], ["Be", 0.9648, 0.9924, 0.6256], ["Hf", 0.6856, 0.36, 0.6871], ["Be", 0.1915, 0.6753, 0.8427], ["O", 0.0711, 0.9104, 0.9176], ["Hf", 0.8061, 0.1811, 0.6047], ["O", 0.4245, 0.0148, 0.7998], ["Be", 0.6414, 0.8422, 0.6562], ["O", 0.538, 0.6503, 0.5741], ["Hf", 0.3214, 0.8648, 0.7993], ["O", 0.2669, 0.2133, 0.712], ["O", 0.945, 0.7699, 0.8649], ["O", 0.7208, 0.8682, 0.8813], ["Be", 0.814, 0.802, 0.8544], ["O", 0.3786, 0.3864, 0.9777], ["O", 0.3615, 0.1644, 0.865], ["O", 0.914, 0.0668, 0.9021], ["O", 0.8344, 0.46, 0.6853], ["O", 0.7433, 0.765, 0.5286], ["O", 0.9591, 0.936, 0.804], ["O", 0.275, 0.0357, 0.9527], ["O", 0.2079, 0.024, 0.8029], ["O", 0.8871, 0.356, 0.8752], ["O", 0.4407, 0.7771, 0.7547], ["O", 0.247, 0.2481, 0.5406], ["O", 0.2288, 0.4281, 0.6715], ["O", 0.3226, 0.7836, 0.5099], ["Be", 0.5516, 0.6107, 0.6854], ["O", 0.7044, 0.0569, 0.5721], ["O", 0.0974, 0.0437, 0.7194], ["O", 0.0057, 0.1487, 0.8136], ["Be", 0.1176, 0.4641, 0.8698], ["O", 0.0081, 0.2479, 0.7026], ["O", 0.5438, 0.3898, 0.7402], ["Be", 0.039, 0.7742, 0.9057], ["O", 0.7568, 0.5637, 0.5782], ["O", 0.765, 0.0652, 0.823], ["Be", 0.9357, 0.5477, 0.6634], ["O", 0.6405, 0.9426, 0.7547], ["O", 0.4964, 0.9997, 0.5227], ["O", 0.0794, 0.3665, 0.7737], ["O", 0.2752, 0.2335, 0.7986], ["Be", 0.3915, 0.4571, 0.8094], ["O", 0.9335, 0.5827, 0.7739], ["O", 0.157, 0.3327, 0.8644], ["O", 0.491, 0.6135, 0.8873], ["O", 0.4186, 0.5495, 0.6875], ["O", 0.962, 0.4763, 0.5155], ["Be", 0.168, 0.5439, 0.6861], ["O", 0.4002, 0.3897, 0.8544]]}, "definitions": "The barrier for holes is the channel's valence edge less the insulator's, and that for electrons is the insulator's conduction edge less the channel's. By our own rule, the glass's valence edge passes over one filled level for every 20 anions, which in oxides usually puts it 0.2 to 0.7 eV under the highest, and with nitrogen can put it further. Its conduction edge passes over up to as many empty levels that are spread over fewer than ten atoms.", "run_times": ["r²SCAN and HSE06 on the channel's crystal in our DFT code (8 atoms): 44 s on 16 vCPUs (Intel Xeon).", "melt, quench and vibrations of the glass with PET-MAD, 6 runs (120 atoms): 1,316 to 4,186 s each on 4 vCPUs (AMD EPYC, Intel Xeon).", "r²SCAN relaxation of the glass in our DFT code, 6 runs (120 atoms): 196 to 1,055 s each on 16 vCPUs (AMD EPYC, Intel Xeon).", "levels of the glass in our DFT code, once with HSE06 and twice with dielectric-dependent PBE0, 6 runs (120 atoms): 458 to 954 s each on 16 vCPUs (AMD EPYC, Intel Xeon).", "melt and quench of the insulator on the channel with PET-MAD, 10 runs (248 atoms): 829 to 1,494 s each on 16 vCPUs (AMD EPYC, Intel Xeon).", "r²SCAN relaxation of the stack in our DFT code, 10 runs (248 atoms): 217 to 675 s each on 16 vCPUs (AMD EPYC, Intel Xeon)."]}